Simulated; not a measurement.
{"formula": "WO3", "space_group": "P2_1/c", "property": "surface energy and band edges", "of": {"face": "(0 1 0)", "terminations": ["half a plane of O, with half a plane of O at 0.14 Å and W2O3 at 1.72 Å beneath it as cut", "half a plane of O, with half a plane of O at 0.14 Å and W2O3 at 1.72 Å beneath it as cut"]}, "method": {"name": "r²SCAN on a slab, with HSE06 for the band edges that are marked so", "program": "dft", "known_error": "In our tests on ten faces, ionisation energies were on average 0.4 eV off in HSE06 and 0.8 in r²SCAN, and up to 1.1 and 1.7 too low (MgO), and seven faces' affinities 0.3 and 0.4 eV off on average, and up to 0.9 and 1.2; the surface energy is untested."}, "notes": ["The band edges are the crystal's own, and leave out the face's states in the gap, which either side may hold.", "The cut isn't flat, but goes round some atoms.", "The cut breaks 7.0 W–O (1.78 to 2.08 Å) bonds per nm², for the two new faces together.", "The slab's two sides end in the same planes, but their atoms may lie differently, so its energy and stress are their means, and any pair of numbers has one for each.", "The slab is bare and stoichiometric. A learned potential (PET-OMat) chose its cut and starting positions, from which r²SCAN relaxed it, with its middle held. A reconstruction may have been missed.", "The values leave out spin–orbit coupling.", "The remaining notes are on the crystal's structure and ground state.", "The gap in r²SCAN is typically 20 to 30% too narrow, by our tests."], "caution": "Some of these results are doubtful; see the notes after them.", "structure": {"cell": {"a": 7.341, "b": 7.554, "c": 10.603, "beta": 133.12}, "sites": [["W", "4e", 0.0331, 0.0301, 0.2807], ["W", "4e", 0.4688, 0.5255, 0.7168], ["O", "4e", 0.0229, 0.2406, 0.7353], ["O", "4e", 0.2134, 0.0106, 0.9951], ["O", "4e", 0.2238, 0.0355, 0.5055], ["O", "4e", 0.2787, 0.5339, 0.2787], ["O", "4e", 0.2801, 0.5336, 0.7807], ["O", "4e", 0.5026, 0.7405, 0.2206]], "relaxed_in": "r²SCAN", "starting_structure": "a measured one from the Crystallography Open Database", "slab": {"atoms": 96, "thickness_A": 22.7, "surface_cell": {"a": 7.34, "b": 7.74, "gamma": 90.7}}}, "values": {"mean_surface_energy_J_per_m2": 0.93, "ionisation_energy_eV": [8.25, 8.38], "electron_affinity_eV": [6.21, 6.34], "ionisation_energy_hse06_eV": [9.02, 9.14], "electron_affinity_hse06_eV": [6.09, 6.21], "filled_surface_states_above_valence_top_eV": 0.22, "mean_tensile_surface_stress_averaged_over_directions_N_per_m": 1.4, "outer_atoms_move_out_from_slab_middle_A": [{"O": 0.19}, {"O": 0.21}]}, "measured": ["Measured on WO3 (P21/c): electron affinity 6.4 eV."], "ground_state": {"method": "r²SCAN", "program": "dft", "energy_above_hull_meV_per_atom": 0, "magnetic_order": "none"}, "notes_on_the_results": {"notes": ["The surface energy isn't converged with thickness: a thinner slab gives 1.12 J/m².", "Relaxed in a learned potential, the crystal itself gains a little by distorting, which may have lowered this surface energy by up to 0.05 J/m².", "The surface stress isn't converged with thickness: a thinner slab gives 1.2 N/m."]}, "run_times": {"this_property": ["The learned potential PET-OMat, first guess at the structure, which DFT may not use (32 atoms): 14 s on 4 vCPUs (AMD EPYC).", "The learned potential PET-OMat, screening and relaxations of candidate slabs, 3 runs (at most 128 atoms): from 3.6 min (1 face) to 18 min (12 faces) on 16 vCPUs, summing to 26 min.", "r²SCAN relaxation in a fixed cell, 5 runs (cell with vacuum): from 39 s (64 atoms, 6 k-points, 10 steps) to 95 s (96 atoms, 9 k-points, 9 steps) on 16 vCPUs (AMD EPYC), summing to 4.9 min.", "r²SCAN single point, 8 runs (cell with vacuum): from 15 s (64 atoms, 9 k-points) to 52 s (96 atoms, 9 k-points) on 16 vCPUs, summing to 3.8 min.", "r²SCAN single point, 3 runs (32 atoms): from 12 s (30 k-points) to 24 s (36 k-points) on 4 vCPUs, summing to 49 s.", "r²SCAN single point with band energies, 2 runs (96 atoms, cell with vacuum): 54 s (6 k-points, bands at 14 k-points) and 96 s (9 k-points, bands at 20 k-points) on 16 vCPUs (AMD EPYC).", "r²SCAN single point with band energies (32 atoms, 3×3×3 k-mesh, bands at 1 k-point): 19 s on 4 vCPUs (Intel Xeon).", "HSE06 single point (32 atoms, 3×3×3 k-mesh): 34 s on 16 vCPUs (Intel Xeon).", "HSE06 single point, 2 runs (64 atoms, 4 k-points, cell with vacuum): 31 to 74 min each on 16 vCPUs.", "Together these used 38 vCPU-hours.", "These runs were for 3 cuts of its faces together."]}}